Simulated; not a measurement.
{"material": "amorphous Sb₁₉S₄₃Se₃₈", "nominal_atomic_percent": {"S": 43.0, "Sb": 19.0, "Se": 38.0}, "how_its_cells_were_made": "A learned potential (a NEP) cooled 6 melts of about 100 atoms (starting temperature 1200 K) at 0.7 K/ps, under 0.3 GPa, and another, PET-MAD, annealed them. VASP, in r²SCAN+rVV10 without spin, then relaxed each glass's atoms and volume at 0 K. The melts were cooled under a load, which was chosen to bring six trial glasses near their measured densities. So fast a quench leaves more disorder than a real glass has, and the composition may really crystallise or unmix.", "cell": "Number 2 of 6. One cell's values scatter about the glass's.", "atoms_in_the_cell": {"S": 44, "Sb": 20, "Se": 39}, "structure": {"method": "A learned potential's quench, last relaxed in r²SCAN+rVV10 by our DFT code.", "cubic_cell_side_angstrom": 14.38, "positions_angstrom": {"S": [[7.18, 12.71, 12.88], [11.79, 7.82, 3.64], [11.45, 0.89, 6.43], [7.19, 10.71, 6.46], [6.59, 5.86, 6.49], [0.78, 13.88, 1.27], [3.28, 14.14, 5.38], [2.38, 9.22, 4.31], [12.8, 0.7, 11.08], [11.37, 7.88, 11.33], [2.02, 11.11, 7.11], [6.48, 8.42, 8.8], [2.49, 1.3, 13.34], [2.44, 4.05, 11.01], [6.1, 10.33, 8.19], [11.46, 14.24, 14.31], [5.82, 1.49, 11.0], [3.87, 7.48, 11.53], [7.1, 9.23, 12.14], [9.75, 3.94, 7.63], [0.51, 3.59, 10.47], [9.12, 8.25, 1.35], [12.06, 4.41, 2.63], [10.54, 11.67, 5.62], [3.24, 5.5, 0.07], [9.18, 1.33, 9.67], [10.31, 4.9, 1.9], [0.37, 0.45, 8.0], [1.12, 7.53, 7.3], [12.81, 5.47, 8.36], [3.8, 1.75, 4.76], [0.68, 8.07, 4.2], [5.0, 13.24, 5.79], [1.24, 5.23, 14.27], [8.22, 14.15, 6.61], [1.4, 12.44, 11.98], [2.15, 2.83, 5.16], [12.43, 5.86, 6.43], [2.81, 11.6, 8.98], [13.03, 7.29, 12.38], [10.59, 1.39, 1.05], [13.76, 10.58, 2.54], [5.54, 1.95, 0.55], [4.16, 3.22, 8.07]], "Sb": [[7.92, 7.25, 4.94], [0.52, 12.66, 3.35], [3.55, 13.58, 12.58], [11.29, 2.59, 9.2], [12.45, 13.01, 6.49], [3.05, 0.72, 1.29], [0.76, 1.14, 10.34], [6.08, 3.48, 12.45], [5.17, 4.89, 4.75], [5.82, 7.26, 12.96], [3.03, 9.71, 12.21], [10.69, 6.2, 9.6], [10.14, 10.48, 7.8], [14.3, 11.57, 13.74], [3.23, 7.46, 1.66], [6.51, 2.74, 8.97], [13.36, 11.41, 9.74], [13.57, 2.13, 6.6], [10.19, 9.69, 3.45], [3.08, 8.9, 6.74]], "Se": [[7.72, 1.49, 5.55], [7.92, 11.35, 0.07], [13.13, 3.07, 1.05], [3.49, 13.68, 8.87], [7.14, 12.82, 3.49], [4.99, 8.96, 0.37], [0.1, 1.24, 4.31], [9.49, 0.55, 11.69], [11.72, 11.21, 1.93], [7.03, 4.87, 10.32], [11.27, 12.84, 8.95], [8.1, 8.47, 10.33], [8.45, 1.65, 0.5], [13.3, 0.56, 13.32], [6.33, 9.41, 4.89], [1.3, 5.97, 4.07], [0.35, 7.07, 11.03], [5.47, 3.89, 1.58], [6.89, 0.78, 3.36], [12.68, 13.93, 3.73], [11.2, 4.26, 11.19], [12.34, 11.07, 12.07], [1.18, 9.18, 10.36], [3.48, 4.92, 9.27], [12.5, 9.47, 8.16], [7.13, 3.81, 3.34], [10.95, 4.19, 5.82], [4.25, 12.88, 0.57], [5.4, 6.86, 3.02], [0.93, 3.62, 1.49], [8.81, 12.68, 11.38], [8.57, 3.41, 13.26], [10.62, 6.95, 0.56], [5.66, 13.8, 7.92], [12.65, 7.68, 1.63], [8.83, 12.58, 1.85], [2.03, 5.73, 6.46], [9.87, 8.05, 6.36], [1.32, 9.32, 14.12]]}}, "density": {"method": "The volume that VASP's r²SCAN+rVV10 gave after the learned potential's quench.", "known_error": "It was about 4% under the measured density in 32 chalcogenide glasses and films.", "g_per_cm3": 3.87}, "thermal_conductivity": {"method": "Calculated by the harmonic theory of Allen and Feldman, in r²SCAN+rVV10 without spin, by our plane-wave PAW DFT code. That relaxed the cell's atoms again at its volume, to 0.003 eV/Å, and found its force constants by perturbation theory, at 300 eV and Γ. They were interpolated to 4×4×4 wavevectors. The long-ranged forces of the Born charges are left out in this cell, where the filled and empty levels at that k-point, which may be a defect's, lie within 0.5 eV, and the levels there are smeared by 0.05 eV. A mode's diffusivity sums its couplings to the others by the heat flux, and we gave that sum's delta function a Gaussian's standard deviation of 0.41 meV, which is four spacings of the lower half of the modes. The modes have Bose–Einstein statistics, and the structure is frozen at every temperature. Anharmonicity, the long free paths of sound waves, any electrons' heat and a film's interfaces are left out.", "known_error": "It usually reads low, and it failed its check on changes. For about 35 chalcogenide glasses and films at room temperature, it gave a median of about 0.75 of the measured value, and 0.6 to 1.15 for eight in ten. Most bulk selenides read about 0.7, as did Ge₂Sb₂Te₅, the best-measured film, while one laboratory's films and two Te-rich glasses mostly read high. It followed the changes among bulk Ge–Ga–Se glasses, but among like tellurides it did worse than assuming none. Other temperatures are unchecked, and many such glasses soften or crystallise below 600 K.", "at_300_k_w_per_m_k": 0.144, "along_x_y_and_z_at_300_k_w_per_m_k": [0.142, 0.142, 0.147], "by_temperature_w_per_m_k": {"100 K": 0.132, "150 K": 0.138, "200 K": 0.141, "250 K": 0.143, "300 K": 0.144, "400 K": 0.144, "500 K": 0.145, "600 K": 0.145}}, "run_times": ["r²SCAN+rVV10 relaxation, perturbation theory and Allen–Feldman sums in our DFT code (103 atoms): 768 s on 16 vCPUs (AMD EPYC)."]}